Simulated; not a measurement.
{"formula": "La2Co", "space_group": "C2/m", "property": "relaxed structure and formation energy", "method": {"name": "r²SCAN+rVV10", "program": "dft", "known_error": "On compounds with a large volume per atom in our tests, it missed measured formation enthalpies by 0.06 eV per atom and volumes by 1.7% on average. Its competing phases and elements may have used any of our builds. Put on one zero, their energies agreed within 0.13 meV per atom in nine of ten, but about one magnetic run in fifty ended in another state."}, "notes": ["A learned potential took the relaxation's first steps, and DFT finished it. No distortion of lower symmetry was looked for, except any that an order of spins or orbitals brings, so the crystal may be unstable against one.", "The hull is built from a list of measured and predicted phases of these elements, in the same method. Most of those were relaxed by a learned potential and then loosely by DFT, which in a few left the potential's cell as it was.", "In our tests the cohesive energies of 22 transition metals missed by 0.4 eV per atom on average, and a compound carries its elements' errors in proportion.", "The states at the Fermi level are averaged over about 0.1 eV.", "A label such as La1 counts that element's sites, in the structure's order.", "r²SCAN puts the magnetic metals Cr, Fe and Co too low in energy beside many of their compounds, so one that has been made can seem unstable, most of all where that element is among its competing phases. In our tests, the formation energies of CoSb, Co₂P, Zr₂Co, HfCo₂, FeGe, FeSi and Cr₃Si lay about 0.1 to 0.2 eV per atom above measured ones, but those of Pt's alloys with Cr or Fe (CrPt₃, FePt, FePt₃ and Fe₃Pt) lay about as far below."], "caution": "Some of these results are doubtful; see the notes after them.", "structure": {"cell": {"a": 13.098, "b": 3.829, "c": 8.707, "beta": 130.36}, "sites": [["La", "4i", 0.0609, 0, 0.3553], ["La", "4i", 0.2858, 0, 0.8567], ["Co", "4i", 0.4098, 0, 0.3093]], "relaxed_in": "r²SCAN+rVV10", "before_relaxation": {"source": "a calculated one from the Open Quantum Materials Database", "space_group": "C2/m", "cell": {"a": 12.987, "b": 3.872, "c": 8.876, "beta": 130.48}, "sites": [["La", "4i", 0.0665, 0, 0.3688], ["La", "4i", 0.297, 0, 0.8758], ["Co", "4i", 0.4035, 0, 0.306]]}}, "values": {"formation_energy_eV_per_atom": 0.016, "energy_above_hull_meV_per_atom": 60, "cohesive_energy_eV_per_atom": 4.47, "band_gap_eV": 0.0, "states_at_fermi_level_per_eV_per_atom": 0.62, "unenhanced_sommerfeld_coefficient_mJ_per_K2_per_mol_of_atoms": 1.45, "density_g_per_cm3": 6.72, "volume_Å3_per_atom": 27.73, "magnetic_order": "none", "dimensions_of_bonding": 3, "is_polar": false, "nearest_neighbours_Å": {"Co–Co": 2.54, "La–Co": 2.59}, "neighbours": {"La1": "4 Co (2 at 2.59 and 2 at 3.30 Å, the nearest two 95° apart) and 9 La at 3.33 to 3.99 Å", "La2": "3 Co (2 at 2.74 and 1 at 3.14 Å, the nearest two 89° apart) and 10 La at 3.33 to 3.99 Å", "Co": "1 Co at 2.54 Å and 7 La (4 at 2.59 to 2.74 and 3 at 3.14 to 3.30 Å)"}, "lowest_mixture_of_other_formulas": [{"formula": "La4Co", "space_group": "I4_1/amd", "share_of_atoms": 0.556, "formation_energy_eV_per_atom": -0.035, "structure_is_from": "Alexandria"}, {"formula": "LaCo", "space_group": "P6_3/mmc", "share_of_atoms": 0.444, "formation_energy_eV_per_atom": -0.054, "structure_is_from": "our own calculations"}], "energy_above_that_mixture_meV_per_atom": 60}, "notes_on_the_results": {"notes": ["In a separate calculation of its elastic constants at 0 K, a strain lowered the structure's energy, so it came out mechanically unstable. These values are for it undistorted.", "The formation energy is relative to double hcp La and ferromagnetic fcc Co (lower in r²SCAN+rVV10 than its usual form).", "Another structure of this formula, one from Alexandria in space group Pnma, lies 39 meV per atom below the crystal. That structure has a formation energy of −0.023 eV per atom and 25.8 Å³ per atom, and is listed with 12 atoms in its primitive cell. On its own mesh of k-points, that structure's gap is zero in r²SCAN+rVV10.", "No lower state came from starting with parallel or opposed spins. The first, coarse run had moments, which died in the relaxation."]}, "run_times": {"relaxation_and_ground_state": ["The learned potential PET-OMat, first guess at the structure, which DFT may not use (6 atoms): 8 s on 4 vCPUs (AMD EPYC).", "r²SCAN+rVV10 single point, 10 runs: from 12 s (6 atoms, 60 k-points, spin-polarised) to 46 s (6 atoms, 192 k-points, spin-polarised, light settings) on 4 vCPUs, summing to 4.5 min.", "r²SCAN+rVV10 single point (12 atoms, 96 k-points, spin-polarised, light settings): 18 s on 16 vCPUs (AMD EPYC).", "r²SCAN+rVV10 relaxation, 2 runs (6 atoms, 240 k-points, spin-polarised, 9 steps): 87 s to 1.7 min each on 4 vCPUs (Intel Xeon 6975P-C).", "r²SCAN+rVV10 single point with band energies (6 atoms, 300 k-points, bands at 377 k-points): 64 s on 4 vCPUs (Intel Xeon 6975P-C).", "Together these used 40 vCPU-minutes."]}}